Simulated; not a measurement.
{"formula": "C16H14O2", "space_group": "P2_1", "property": "band gap", "method": {"name": "HSE06, without phonons or spin–orbit coupling, but for the values that name the coupling", "program": "dft", "known_error": ""}, "notes": ["Coordinates of k are in the reciprocal axes of the conventional cell."], "structure": {"cell": {"a": 5.868, "b": 7.526, "c": 13.321, "beta": 95.83}, "sites": [["C", "2a", 0.0054, 0, 0.0642], ["C", "2a", 0.0169, 0.6014, 0.7616], ["C", "2a", 0.0053, 0.3734, 0.4747], ["C", "2a", 0.0688, 0.7939, 0.6166], ["C", "2a", 0.082, 0.1933, 0.3318], ["C", "2a", 0.1067, 0.0961, 0.1474], ["C", "2a", 0.0995, 0.9986, 0.9738], ["C", "2a", 0.1846, 0.6681, 0.285], ["C", "2a", 0.2303, 0.3501, 0.5169], ["C", "2a", 0.3072, 0.1916, 0.1361], ["C", "2a", 0.3001, 0.0951, 0.9634], ["C", "2a", 0.309, 0.1727, 0.3732], ["C", "2a", 0.3812, 0.2495, 0.4661], ["C", "2a", 0.4052, 0.1907, 0.0454], ["C", "2a", 0.3934, 0.6773, 0.255], ["C", "2a", 0.438, 0.7043, 0.1482], ["H", "2a", 0.0202, 0.9259, 0.9093], ["H", "2a", 0.1118, 0.9535, 0.4865], ["H", "2a", 0.0317, 0.675, 0.2318], ["H", "2a", 0.152, 0.4289, 0.9278], ["H", "2a", 0.1581, 0.6543, 0.3639], ["H", "2a", 0.2441, 0.8096, 0.6497], ["H", "2a", 0.2851, 0.4101, 0.5894], ["H", "2a", 0.286, 0.6744, 0.0965], ["H", "2a", 0.3873, 0.2714, 0.1974], ["H", "2a", 0.4266, 0.0924, 0.3346], ["H", "2a", 0.4552, 0.1707, 0.6907], ["H", "2a", 0.4393, 0.7651, 0.9608], ["H", "2a", 0.4444, 0.7288, 0.5006], ["H", "2a", 0.492, 0.8415, 0.1361], ["O", "2a", 0.2089, 0.5349, 0.7623], ["O", "2a", 0.3761, 0.0879, 0.8715]], "relaxed_in": "r²SCAN+rVV10", "starting_structure": "a measured one from the Crystallography Open Database"}, "values": {"band_gap_eV": 3.88, "gap_type": "direct", "valence_top_at": "zone-boundary point k = (0.5, 0, −0.5)", "conduction_bottom_at": "zone-boundary point k = (0.5, 0, −0.5)", "least_direct_gap_eV": 3.88, "band_gap_with_spin_orbit_eV": 3.88}, "ground_state": {"method": "r²SCAN+rVV10", "program": "dft", "energy_above_hull_meV_per_atom": 210, "band_gap_eV": 3.11, "magnetic_order": "none"}, "notes_on_the_results": {"notes": ["Spin–orbit coupling doesn't change the gap in r²SCAN on this structure, and so is taken not to change HSE06's.", "The remaining notes are on the crystal's structure and ground state.", "Its volume ends 9% smaller than in the measured structure from which it began. The calculation leaves out thermal and zero-point expansion."]}, "run_times": {"this_property": ["HSE06 single point with band energies (64 atoms, 18 k-points, bands at 7 k-points): 44 s on 32 vCPUs (Intel Xeon).", "r²SCAN single point, 2 runs (64 atoms): 6 s (16 k-points) and 33 s (72 k-points) on 16 vCPUs (Intel Xeon).", "r²SCAN single point with band energies, 2 runs (64 atoms, 16 k-points): 24 s (bands at 15 k-points) and 42 s (bands at 56 k-points) on 16 vCPUs (Intel Xeon).", "r²SCAN+SOC single point with band energies (64 atoms, 16 k-points, with a search for the band edges over many further k-points): 3.9 min on 16 vCPUs (Intel Xeon).", "Together these used 1.9 vCPU-hours.", "Of these, the runs added for a study of the band edges with spin–orbit coupling (methods run: r²SCAN, r²SCAN+SOC) used 90 vCPU-minutes.", "A calculation may also rest on runs that weren't added for it."]}}